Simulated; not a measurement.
{"formula": "Hf5NbC6", "space_group": "C2/m", "property": "surface energy and work function", "of": {"face": "(0 1 0)", "termination": "Hf2C2, with HfNbC2 at 1.62 Å beneath it as cut"}, "method": {"name": "r²SCAN on a slab", "program": "dft", "known_error": "In our r²SCAN tests, work functions were 0.2 eV too low on average and up to 0.7 (37 faces of 16 crystals), and five elements' mean surface energies within 21% of measurement; compounds' are untested."}, "notes": ["The surface stress is rough: in our test on one face of a metal, it went from 0.8 to 1.9 N/m with the mesh and the thickness.", "The slab is bare and stoichiometric. A learned potential (PET-OMat) chose its cut and starting positions, from which r²SCAN relaxed it. A reconstruction may have been missed, and no other thickness was tried.", "The values leave out spin–orbit coupling."], "values": {"surface_energy_J_per_m2": 3.71, "work_function_eV": 3.28, "tensile_surface_stress_averaged_over_directions_N_per_m": 1.0, "outer_atoms_move_out_from_slab_middle_A": {"C": -0.08, "Hf": -0.14}}, "structure": {"cell": {"a": 5.646, "b": 9.778, "c": 5.647, "beta": 109.47}, "sites": [["Hf", "2a", 0, 0, 0], ["Hf", "4g", 0, 0.3333, 0], ["Hf", "4h", 0, 0.1665, 0.5], ["Nb", "2d", 0, 0.5, 0.5], ["C", "4i", 0.2533, 0, 0.7476], ["C", "8j", 0.247, 0.3353, 0.747]], "relaxed_in": "r²SCAN", "starting_structure": "a calculated one from the Alexandria database", "slab": {"atoms": 36, "thickness_A": 14.7, "surface_cell": {"a": 5.65, "b": 5.65, "gamma": 70.5}}}, "ground_state": {"method": "r²SCAN", "program": "dft", "energy_above_hull_meV_per_atom": 0, "magnetic_order": "none"}, "notes_on_the_results": {"notes": ["The cut breaks 33.3 Hf–Hf (3.26 Å), 26.6 Hf–C (2.31 to 2.33 Å) and 6.7 Hf–Nb (3.26 Å) bonds per nm², for the two new faces together."]}, "run_times": {"this_property": ["The learned potential PET-OMat, first guess at the structure, which DFT may not use (12 atoms): 18 s on 4 vCPUs (AMD EPYC).", "The learned potential PET-OMat, screening and relaxations of candidate slabs, 3 runs (at most 112 atoms): from 20 s (1 face) to 3.5 min (17 faces) on 16 vCPUs (AMD EPYC), summing to 4.3 min.", "r²SCAN relaxation in a fixed cell (60 atoms, 24 k-points, cell with vacuum, 5 steps): 6 s on one H100 GPU.", "r²SCAN relaxation in a fixed cell, 2 runs (cell with vacuum, 5 steps): 60 s (36 atoms, 49 k-points) and 2.8 min (60 atoms, 20 k-points) on 16 vCPUs (Intel Xeon).", "r²SCAN single point, 3 runs: from 4 s (12 atoms, 1,566 k-points) to 6 s (60 atoms, 54 k-points, cell with vacuum) on one H100 GPU, summing to 15 s.", "r²SCAN single point (12 atoms, 1,392 k-points): 6.8 min on 4 vCPUs (Intel Xeon Platinum 8488C).", "r²SCAN single point, 2 runs: 63 s (12 atoms, 1,400 k-points) and 2.1 min (36 atoms, 100 k-points, cell with vacuum) on 16 vCPUs (Intel Xeon).", "Together these used 3.5 vCPU-hours and 21 s of an H100.", "These runs were for 3 cuts of its faces together."]}}